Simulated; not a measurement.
{"title": "Cu dissolved in Ta", "series": ["Cu in elemental metals, between the sites", "Cu in elemental metals, on the host's site", "Guests in Ta, between the sites", "Guests in Ta, on the host's site"], "method": "Plane-wave PAW DFT in our DFT code, in a neutral periodic cell of the ideal crystal, of fixed size, at 0 K, with no zero-point energy or spin–orbit coupling. The learned potential PET-OMat-S 1.0 proposed starting structures, and gives none of the values. r²SCAN relaxed them with quicker settings: a 2×2×2 k-mesh, a smearing of 0.2 eV, coarser grids, larger cores for a host's late metals, and plane waves that fade out around 390 eV. r²SCAN's energies are single points at those structures, on a 5×5×5 mesh (interpolated from a coarser one) with that cutoff at 450 eV and a search for lower electronic and magnetic states, and are extrapolated from a smearing of 0.1 eV to none. PBEsol, RPBE and optB86b-vdW gave single points on the coarse mesh, with spin only where r²SCAN has moments and with those structures stretched to each one's own lattice, and take r²SCAN's correction for the mesh. Tantalum has 13 valence electrons.", "definitions": "A solution energy is that of putting one guest atom in the crystal, and is positive where that costs energy. The guest comes from face-centred cubic Cu. A removed host atom joins the host. A relaxation volume is by how much the defect would swell a free crystal, from the cell's pressure. The strain energy is roughly what that swelling would take off the solution energy, and hasn't been taken off. A route's highest saddle includes the making of any vacancy, and so is its activation energy in equilibrium, along its easiest direction. Routes and sites that aren't listed aren't compared, and may be lower.", "known_errors": "These solution energies haven't been checked against measurements. Fast diffusers' activation energies in Ti and Zr were on average 24% off the measured ones. That misses our mark for the values. In metals, solutes' activation energies by vacancies were on average 6% off the measured ones, and their differences 74%. That misses our mark for the differences. In tests, a final mesh 1.6 times as dense moved 9 solution energies by 0.03 eV on average (0.9% of their size, and 0.06 eV at most). Cells of twice the size moved 15 solution energies by 0.05 eV on average (1.4% of their size, and 0.19 eV at most). VASP in our DFT code's place moved 9 solution energies by 0.01 eV on average (0.3% of their size, and 0.03 eV at most).", "host": {"name": "Ta", "structure": "body-centred cubic", "space_group": "Im-3m (229)", "r²SCAN lattice constants, Å": [3.305, 3.305, 3.305], "r²SCAN bulk modulus, GPa": 201, "supercell": "108 sites, at least 14.02 Å from their images"}, "sites": {"on the Ta site": {"solution energy, eV": {"r²SCAN": 0.67, "PBEsol": 0.72, "RPBE": 0.61, "optB86b-vdW": 0.71}, "agreement": "r²SCAN, PBEsol, RPBE and optB86b-vdW put it from 0.61 to 0.72 eV, a spread of 16% of r²SCAN's value.", "in r²SCAN": {"guest's nearest atoms' distances, Å": {"Ta": [2.85, 2.85, 2.85, 2.85, 2.85, 2.85, 2.85, 2.85, 3.32, 3.32, 3.32, 3.32, 3.32, 3.32]}, "guest's Bader charge, e": -0.79, "guest's Bader volume, Å³": 16.3, "guest's moment, μB": 0.0, "relaxation volume, Å³": -5.6, "those distances in the perfect crystal, Å": {"Ta": [2.86, 2.86, 2.86, 2.86, 2.86, 2.86, 2.86, 2.86, 3.31, 3.31, 3.31, 3.31, 3.31, 3.31]}, "guest's distance from the site, Å": 0.0, "largest move of a host atom, Å": 0.02, "strain energy of the fixed cell, eV": 0.01, "atoms around the guest (x y z from it, Å)": "Ta 1.64 1.65 1.64; Ta 1.64 1.64 -1.65; Ta -1.64 1.65 1.65; Ta -1.64 1.64 -1.65; Ta 1.64 -1.65 1.64; Ta -1.64 -1.65 1.65; Ta 1.64 -1.65 -1.65; Ta -1.64 -1.65 -1.65; Ta 3.32 0.00 0.00; Ta -3.32 0.00 0.00; Ta 0.00 0.00 3.32; Ta 0.00 3.32 0.00; Ta 0.00 -3.32 0.00; Ta 0.00 0.00 -3.32"}}, "added, as an interstitial": {"solution energy, eV": {"r²SCAN": 3.43, "PBEsol": 3.78, "RPBE": 3.49, "optB86b-vdW": 3.71}, "agreement": "r²SCAN, PBEsol, RPBE and optB86b-vdW put it from 3.43 to 3.78 eV, a spread of 10% of r²SCAN's value.", "in r²SCAN": {"form": "The guest lies off the sites, 1.33 Å from the nearest. Empty or shared site: Ta (1.3 Å from the guest). An atom of Ta lies off the sites, 2.25 Å from the guest.", "guest's nearest atoms' distances, Å": {"Ta": [2.25, 2.36, 2.37, 2.63, 2.63]}, "guest's Bader charge, e": -1.14, "guest's Bader volume, Å³": 15.1, "guest's moment, μB": 0.0, "relaxation volume, Å³": 18.7, "atoms around the guest (x y z from it, Å)": "Ta -0.01 -1.59 1.59; Ta 1.98 0.91 -0.91; Ta -1.99 0.91 -0.90; Ta -0.01 -0.92 -2.46; Ta -0.01 2.47 0.92; Ta 1.61 0.69 2.57; Ta 1.61 -2.57 -0.69; Ta -1.62 0.69 2.57; Ta -1.62 -2.57 -0.69; Ta -0.01 2.38 -2.38", "strain energy of the fixed cell, eV": 0.11}}}, "compared": {"lowest of these sites": {"r²SCAN": "Ta site", "PBEsol": "Ta site", "RPBE": "Ta site", "optB86b-vdW": "Ta site"}, "each route's highest saddle over the guest on its lowest site, eV": {"as an interstitial": {"r²SCAN": 2.79, "PBEsol": 3.09, "RPBE": 2.9, "optB86b-vdW": 3.03}, "by vacancies": {"r²SCAN": 3.93, "PBEsol": 3.92, "RPBE": 3.56, "optB86b-vdW": 3.79}}, "lowest of these routes": {"r²SCAN": "as an interstitial", "PBEsol": "as an interstitial", "RPBE": "as an interstitial", "optB86b-vdW": "as an interstitial"}}, "run_times": ["r²SCAN relaxation of the perfect supercell, in our DFT code (108 atoms): 93 s on 16 vCPUs (AMD EPYC).", "r²SCAN single points at the full cutoff, on the fine mesh with a search for lower electronic states, and on the coarse mesh, in our DFT code, 5 runs (108 to 109 atoms): 744 to 1,035 s each on 16 vCPUs (AMD EPYC).", "single points in PBEsol, RPBE, optB86b-vdW, in our DFT code, 3 runs (108 to 109 atoms): 172 to 606 s each on 8 vCPUs (AMD EPYC).", "relaxations of a reference crystal or molecule in each functional, in our DFT code, 4 runs (1 atoms): 5 to 11 s each on 8 vCPUs (AMD EPYC).", "a search for single sites' forms with the learned potential PET-OMat-S 1.0, which only proposes structures (108 atoms): 62 s on 4 vCPUs (AMD EPYC).", "r²SCAN relaxations of one site, in our DFT code (108 atoms): 100 s on 8 vCPUs (AMD EPYC).", "a search for forms and paths with the learned potential PET-OMat-S 1.0, which only proposes structures (109 atoms): 267 s on 8 vCPUs (AMD EPYC).", "a stretch of the search for the lowest path, which is many r²SCAN relaxations and elastic bands, in our DFT code, 2 runs (109 atoms): 2,658 to 5,585 s each on 16 vCPUs (AMD EPYC)."]}